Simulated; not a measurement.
{"formula": "Y2HfAlN", "space_group": "P4/mmm", "property": "plasma frequency and Fermi velocity", "method": {"name": "r²SCAN", "program": "The DFT code and BoltzTraP2 26.3.1", "known_error": "In our tests on 28 metals, its plasma frequencies missed the measured ones by 13% in the median and were mostly too high, most of all in the magnets Fe and FeSn, at 1.7 and 2.6 times the measured."}, "notes": ["BoltzTraP2 interpolated the bands from 200 irreducible k-points. The sums over the Fermi surface are at 300 K, without spin–orbit coupling. The plasma frequency is Drude's, unscreened. All electrons are taken to have one mean free path λ, which isn't calculated. Correlations that make electrons heavier are left out."], "structure": {"cell": {"a": 4.787, "c": 4.373}, "sites": [["Y", "2e", 0, 0.5, 0.5], ["Hf", "1a", 0, 0, 0], ["Al", "1c", 0.5, 0.5, 0], ["N", "1b", 0, 0, 0.5]], "relaxed_in": "r²SCAN", "starting_structure": "a calculated one from the Alexandria database"}, "values": {"plasma_frequency_eV": 3.99, "rms_fermi_velocity_1e5_m_per_s": 4.22, "resistivity_times_mean_free_path_1e-16_ohm_m2": 13.6, "lowest_plasma_frequency_eV": 3.63, "highest_plasma_frequency_eV": 4.16, "resistivity_times_mean_free_path_along_best_axis_1e-16_ohm_m2": 12.8, "resistivity_times_mean_free_path_along_worst_axis_1e-16_ohm_m2": 15.8}, "ground_state": {"method": "r²SCAN", "program": "dft", "energy_above_hull_meV_per_atom": 115, "magnetic_order": "none"}, "notes_on_the_results": {"notes": ["The plasma frequency is 4.16 eV in the ab plane and 3.63 along c, with a root mean square of 3.99. On their own k-mesh, these sums have 0.69 states per eV and atom at the Fermi level.", "The resistivity times λ is 12.8 × 10⁻¹⁶ Ω m² in the ab plane and 15.8 along c, with a harmonic mean of 13.6."]}, "run_times": {"this_property": ["r²SCAN single point with band energies, 3 runs (5 atoms, 432 k-points): from 11 s (bands at 80 k-points) to 20 s (bands at 200 k-points) on 4 vCPUs (Intel Xeon), summing to 49 s.", "BoltzTraP2, band interpolation and Boltzmann transport, 2 runs (5 atoms, 2 bands): 3 s (80 irreducible k-points) and 3 s (200 irreducible k-points) on 4 vCPUs (AMD EPYC).", "Together these used 3.7 vCPU-minutes."]}}